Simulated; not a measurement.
{"material": "amorphous SiO₂/largely crystalline HfO₂ with an oxide layer of 75% Lu and 25% Sc", "family": "dipole layers between amorphous silica and largely crystalline hafnia", "design": {"dopant": "Sc", "codopant": "Lu", "share": 75}, "added_cations_1e14_per_cm2": {"Lu": 5.44, "Sc": 1.81}, "method": "Learned potentials made this structure. NEP89 quenched the two films, and PET-MAD relaxed them, and then, with every mass set to 25 u, melted the middle of the stack at 5000 K, held it at 3200 K for 4.5 ps, cooled it to 1400 K in 9 ps and then to 100 K, and relaxed it. r²SCAN at 500 eV (PAW, Γ point, dipole correction) then relaxed it for up to 12 steps, towards 0.12 eV/Å. Atoms tagged 0 stayed where the potentials put them, and those tagged 2 moved as one body. The undoped stacks' and crystalline oxides' values were calculated beforehand in the DFT code, with the same PAW files. A threshold shift is the vacuum step of a blank, which is the same stack with a layer of HfO₂, less this stack's.", "check_against_measurements": "This method missed its check: for six elements, differences between mean shifts were 0.32 V off, where 0.25 was allowed and predicting no change gives 0.44. That supports a large change's direction, and not its size. The other quantities are unchecked. No measured shift was compared for Lu. Measured with Sc alone, in other stacks: −0.05 V for a whole film of its oxide, with fixed charge taken out (Adachi et al., ECS Transactions 11(4), 157, 2007).", "limits": "There is no silicon channel, gate metal or fixed charge, and the layer was put at the interface by hand. The potentials have no explicit long-range electrostatics. PET-MAD's energies favour large dipoles more than r²SCAN's do, so it probably exaggerates differences between layers. The slab's free faces can set its gap. The melt's height is fixed by an assumed volume for each oxide, which the added thickness mostly repeats.", "note": "This is one small glass. Its step scatters from glass to glass by 0.6 to 1.2 V, depending on the layer, so only the mean of many is a prediction. A state's shares are as the DFT code divides it among the atoms, and another division would give other shares.", "zero_of_the_shifts": "The blank only adds HfO₂ to HfO₂, which should shift nothing, yet its vacuum step lies 0.26 ± 0.05 V from that of the stack with no layer, for an unknown cause. So the zero of these shifts is unsure by about that much, and those from the blank were mostly more negative than the measured ones. This layer's mean shift is negative from the blank and positive from the stack with no layer, so the calculation doesn't show which way it moves a threshold.", "threshold_shift_of_all_cells_V": {"mean": -0.256, "standard_error": 0.078, "cells": 124, "mean_from_the_stack_with_no_layer": 0.012}, "r2SCAN": {"vacuum_step_hafnia_less_silica_eV": -0.82, "slab_gap_eV": 4.458, "highest_filled_state_shares": {"Si": 0.0, "O": 0.95, "Hf": 0.04, "Lu": 0.0, "Sc": 0.0}, "lowest_empty_state_shares": {"Si": 0.11, "O": 0.61, "Hf": 0.13, "Lu": 0.12, "Sc": 0.03}, "threshold_shift_V": -0.689, "largest_force_left_eV_per_angstrom": 0.116, "dopants": {"Lu": {"effective_coordination_number": 5.09, "oxygen_bond_angstrom": 2.202, "share_of_its_oxygens_on_Si": 0.62, "share_of_its_oxygens_on_Hf": 0.5}, "Sc": {"effective_coordination_number": 5.48, "oxygen_bond_angstrom": 2.125, "share_of_its_oxygens_on_Si": 0.09, "share_of_its_oxygens_on_Hf": 1.0}}, "Si_O_Si_bridges": 41, "oxygens_on_one_Si": 14, "O_O_bonds": 0}, "structure_from_the_learned_potentials": {"cell_angstrom": [10.5, 10.5, 29.0], "elements": "Si O O O O O O Si O Si O O Si O Si Si O O O O O O O Si O Si Si Si O Si O O Si O Si O O O Si Si O O O O O O Si Si O O O O O O Si Si O O O O O Si Si O O O O Si O Si O Si O Hf Hf O Hf Hf Hf O O Hf Hf O O Hf Hf O Hf O O O O O O O Hf O Hf Hf O O O Hf O O O O O O Hf O O Hf O O O Hf O O O Hf O O O Hf O Hf O O O O O O O Hf Hf O Hf Hf O O O O O Lu O Lu O Lu Lu Lu O O O Lu O O Sc O O Sc O O", "tags": "00010101010100010110011010101001110000010110100111100011001011001011111012222121222122121121212221111221221122111111122222211221112121211221211111111111111111111111", "positions_angstrom": [[4.192, 7.309, 6.375], [10.113, 2.678, 7.051], [5.676, 0.878, 5.253], [3.786, 5.207, 12.318], [7.445, 2.252, 6.758], [6.038, 8.252, 13.008], [2.158, 2.069, 6.529], [5.171, 8.877, 11.8], [2.629, 6.923, 6.147], [1.459, 2.856, 14.53], [1.363, 6.406, 8.476], [1.915, 6.664, 10.943], [7.486, 5.762, 8.709], [6.693, 7.176, 8.596], [5.198, 10.013, 6.072], [8.417, 1.605, 10.507], [8.448, 8.192, 6.508], [7.694, 5.061, 10.152], [10.232, 5.419, 10.431], [10.499, 6.681, 6.108], [5.989, 3.708, 5.385], [3.213, 3.145, 10.742], [10.363, 8.152, 9.95], [3.377, 1.341, 7.325], [1.226, 1.559, 10.948], [1.363, 6.176, 6.848], [7.883, 0.589, 14.581], [5.959, 2.256, 6.135], [5.028, 10.491, 12.057], [1.162, 3.162, 7.211], [6.44, 9.789, 7.093], [7.992, 4.198, 16.012], [0.64, 6.681, 9.92], [9.281, 0.248, 10.966], [8.837, 1.728, 7.356], [5.156, 6.067, 6.016], [8.263, 9.516, 8.911], [6.666, 4.734, 7.755], [5.213, 7.354, 9.213], [0.889, 7.537, 15.114], [4.788, 8.552, 5.469], [5.004, 2.701, 12.472], [4.489, 6.234, 10.116], [4.737, 2.256, 7.235], [6.865, 1.515, 10.937], [1.644, 3.34, 8.767], [6.424, 5.077, 6.161], [5.9, 1.374, 12.248], [2.751, 4.373, 18.112], [3.817, 7.905, 12.14], [0.58, 6.061, 15.813], [8.926, 6.031, 8.026], [8.643, 1.626, 8.963], [3.774, 10.405, 6.741], [3.645, 3.559, 12.239], [8.955, 4.696, 11.156], [4.245, 7.67, 7.972], [7.83, 5.786, 5.66], [5.406, 8.634, 10.226], [1.404, 4.589, 6.524], [9.213, 0.147, 13.82], [9.052, 9.135, 10.304], [8.938, 6.659, 6.515], [8.978, 0.225, 6.743], [9.093, 2.952, 11.22], [2.813, 1.052, 8.822], [1.679, 3.468, 15.998], [2.182, 2.216, 9.857], [8.732, 5.204, 12.633], [3.448, 6.476, 11.355], [8.263, 8.43, 11.476], [8.029, 9.513, 7.301], [7.928, 1.602, 19.365], [9.672, 1.506, 23.32], [4.424, 9.34, 22.219], [0.925, 7.901, 23.744], [6.173, 1.505, 23.321], [0.974, 3.061, 18.334], [9.672, 6.756, 23.319], [2.626, 1.703, 17.914], [2.674, 8.223, 21.927], [7.922, 9.343, 22.223], [2.673, 6.752, 23.316], [4.457, 4.346, 20.1], [0.919, 5.46, 23.686], [0.923, 4.089, 22.218], [9.643, 5.6, 19.582], [7.918, 5.462, 23.693], [2.672, 0.484, 19.65], [0.932, 9.581, 20.008], [7.924, 2.655, 23.746], [9.601, 9.553, 18.184], [6.173, 2.975, 21.931], [4.395, 1.614, 19.943], [7.924, 7.904, 23.747], [4.422, 7.901, 23.745], [7.921, 4.092, 22.221], [7.626, 6.646, 14.983], [7.984, 8.275, 18.574], [6.179, 0.546, 19.625], [7.884, 9.639, 20.113], [2.673, 2.973, 21.926], [4.421, 2.652, 23.745], [0.812, 8.304, 18.316], [7.918, 0.213, 23.695], [9.661, 0.253, 21.736], [4.222, 0.849, 15.554], [4.421, 9.566, 19.986], [0.925, 2.651, 23.744], [2.668, 0.248, 21.734], [2.717, 5.737, 19.629], [7.137, 9.682, 15.017], [2.664, 9.589, 18.106], [6.567, 5.579, 16.306], [0.943, 1.654, 19.859], [5.99, 4.355, 17.946], [10.016, 1.72, 17.766], [0.923, 9.339, 22.218], [9.671, 8.227, 21.931], [6.168, 0.252, 21.735], [0.919, 0.21, 23.688], [4.423, 4.09, 22.218], [2.669, 5.498, 21.734], [6.248, 9.561, 18.12], [4.504, 6.843, 19.652], [6.173, 6.753, 23.32], [6.167, 5.502, 21.733], [4.366, 8.331, 18.279], [7.908, 4.395, 20.065], [7.89, 6.888, 19.966], [4.423, 0.21, 23.691], [9.785, 4.228, 18.096], [6.174, 8.226, 21.932], [0.973, 4.328, 20.044], [9.66, 5.502, 21.734], [6.236, 5.566, 19.621], [9.68, 0.549, 19.54], [9.672, 2.977, 21.931], [2.673, 1.503, 23.318], [5.822, 0.172, 16.353], [4.422, 5.459, 23.69], [1.002, 8.773, 16.195], [6.448, 6.959, 17.824], [0.963, 6.828, 19.729], [6.88, 1.33, 13.524], [2.622, 5.47, 16.208], [2.45, 7.248, 14.653], [9.366, 5.193, 14.648], [2.707, 7.021, 17.832], [0.028, 1.419, 12.646], [8.214, 8.269, 13.583], [2.364, 0.272, 16.199], [7.69, 1.37, 15.992], [5.783, 1.592, 17.831], [9.581, 7.073, 18.072], [4.521, 7.62, 14.488], [2.647, 3.299, 13.488], [4.627, 8.807, 16.247], [4.41, 3.005, 18.487], [1.391, 1.221, 14.472], [0.032, 3.297, 13.861], [8.258, 2.771, 17.558], [10.208, 7.616, 14.03], [4.73, 5.755, 15.505]]}, "structure_after_r2SCAN": {"cell_angstrom": [10.5, 10.5, 29.0], "elements": "Si O O O O O O Si O Si O O Si O Si Si O O O O O O O Si O Si Si Si O Si O O Si O Si O O O Si Si O O O O O O Si Si O O O O O O Si Si O O O O O Si Si O O O O Si O Si O Si O Hf Hf O Hf Hf Hf O O Hf Hf O O Hf Hf O Hf O O O O O O O Hf O Hf Hf O O O Hf O O O O O O Hf O O Hf O O O Hf O O O Hf O O O Hf O Hf O O O O O O O Hf Hf O Hf Hf O O O O O Lu O Lu O Lu Lu Lu O O O Lu O O Sc O O Sc O O", "tags": "00010101010100010110011010101001110000010110100111100011001011001011111012222121222122121121212221111221221122111111122222211221112121211221211111111111111111111111", "positions_angstrom": [[4.192, 7.309, 6.375], [10.113, 2.678, 7.051], [5.676, 0.878, 5.253], [3.93, 5.097, 12.284], [7.445, 2.252, 6.758], [6.1, 7.753, 12.803], [2.158, 2.069, 6.529], [5.209, 8.677, 11.824], [2.629, 6.923, 6.147], [1.571, 2.492, 14.401], [1.363, 6.406, 8.476], [1.918, 6.487, 10.954], [7.486, 5.762, 8.709], [6.693, 7.176, 8.596], [5.198, 10.013, 6.072], [8.378, 1.556, 10.496], [8.448, 8.192, 6.508], [7.666, 5.051, 10.145], [10.216, 5.358, 10.378], [10.499, 6.681, 6.108], [5.989, 3.708, 5.385], [3.219, 3.044, 10.809], [10.415, 8.12, 9.957], [3.377, 1.341, 7.325], [1.173, 1.501, 10.831], [1.363, 6.176, 6.848], [8.038, 0.167, 14.443], [5.959, 2.256, 6.135], [5.172, 10.263, 12.208], [1.162, 3.162, 7.211], [6.44, 9.789, 7.093], [8.194, 3.613, 15.788], [0.648, 6.622, 9.923], [9.238, 0.182, 10.945], [8.837, 1.728, 7.356], [5.156, 6.067, 6.016], [8.263, 9.516, 8.911], [6.666, 4.734, 7.755], [5.213, 7.354, 9.213], [1.078, 7.002, 14.925], [4.788, 8.552, 5.469], [5.058, 2.494, 12.537], [4.499, 6.182, 10.066], [4.737, 2.256, 7.235], [6.826, 1.398, 10.898], [1.644, 3.34, 8.767], [6.424, 5.077, 6.161], [5.993, 1.179, 12.289], [3.003, 3.728, 17.902], [3.798, 7.784, 12.108], [0.757, 5.552, 15.667], [8.926, 6.031, 8.026], [8.643, 1.626, 8.963], [3.774, 10.405, 6.741], [3.751, 3.436, 12.278], [8.938, 4.639, 11.104], [4.245, 7.67, 7.972], [7.83, 5.786, 5.66], [5.375, 8.617, 10.221], [1.404, 4.589, 6.524], [9.434, -0.164, 13.776], [9.064, 9.075, 10.27], [8.938, 6.659, 6.515], [8.978, 0.225, 6.743], [9.02, 2.924, 11.187], [2.813, 1.052, 8.822], [1.694, 2.884, 15.943], [2.184, 2.202, 9.839], [8.749, 5.184, 12.583], [3.468, 6.359, 11.319], [8.269, 8.291, 11.373], [8.029, 9.513, 7.301], [8.089, 0.932, 19.07], [9.915, 0.841, 23.091], [4.667, 8.674, 21.99], [1.169, 7.235, 23.515], [6.416, 0.839, 23.092], [1.177, 2.418, 18.141], [9.915, 6.09, 23.09], [2.828, 1.084, 17.693], [2.917, 7.557, 21.698], [8.165, 8.677, 21.993], [2.917, 6.087, 23.087], [4.701, 3.687, 19.878], [1.163, 4.794, 23.457], [1.166, 3.423, 21.989], [9.882, 4.966, 19.373], [8.161, 4.797, 23.464], [2.896, -0.169, 19.424], [1.191, 8.912, 19.773], [8.167, 1.989, 23.517], [9.827, 8.894, 17.975], [6.417, 2.309, 21.702], [4.598, 0.968, 19.779], [8.168, 7.238, 23.518], [4.666, 7.235, 23.516], [8.165, 3.427, 21.992], [7.645, 6.124, 14.896], [8.208, 7.592, 18.382], [6.362, -0.151, 19.382], [8.119, 8.99, 19.888], [2.916, 2.307, 21.696], [4.664, 1.986, 23.516], [1.049, 7.658, 18.115], [8.161, -0.452, 23.466], [9.904, -0.412, 21.506], [4.3, -0.079, 15.27], [4.654, 8.902, 19.753], [1.169, 1.985, 23.515], [2.912, -0.417, 21.505], [2.953, 5.079, 19.421], [7.275, 9.217, 14.639], [2.925, 8.968, 17.837], [6.681, 4.88, 16.13], [1.155, 0.982, 19.642], [6.27, 3.569, 17.747], [10.23, 1.08, 17.552], [1.167, 8.673, 21.989], [9.915, 7.562, 21.702], [6.412, -0.414, 21.506], [1.163, -0.456, 23.459], [4.666, 3.424, 21.989], [2.913, 4.833, 21.504], [6.493, 8.829, 17.895], [4.731, 6.172, 19.428], [6.416, 6.087, 23.091], [6.41, 4.836, 21.504], [4.579, 7.648, 18.067], [8.155, 3.714, 19.832], [8.134, 6.222, 19.782], [4.667, -0.456, 23.461], [10.001, 3.601, 17.885], [6.417, 7.56, 21.702], [1.211, 3.676, 19.826], [9.904, 4.837, 21.505], [6.479, 4.858, 19.408], [9.871, -0.102, 19.302], [9.916, 2.311, 21.702], [2.916, 0.838, 23.089], [5.948, -0.615, 16.117], [4.666, 4.793, 23.46], [1.21, 8.246, 15.983], [6.69, 6.195, 17.676], [1.202, 6.178, 19.518], [7.112, 1.111, 13.448], [2.78, 4.839, 16.02], [2.614, 6.664, 14.449], [9.51, 4.783, 14.564], [2.907, 6.379, 17.618], [0.075, 1.128, 12.549], [8.275, 7.623, 13.384], [2.401, -0.262, 15.977], [7.795, 0.756, 15.931], [5.758, 0.756, 17.594], [9.818, 6.426, 17.872], [4.7, 6.882, 14.261], [2.786, 3.265, 13.592], [4.994, 7.953, 16.05], [4.608, 2.32, 18.283], [1.621, 0.89, 14.155], [0.16, 2.984, 13.733], [8.474, 2.193, 17.382], [10.331, 7.105, 13.912], [4.853, 5.006, 15.316]]}, "run_times": ["melt and quench of 2 cells with the learned potential PET-MAD, 64 runs (164 atoms): 2,024 to 5,140 s each on 4 vCPUs (AMD EPYC, Intel Xeon).", "r²SCAN relaxation, 128 runs (164 atoms): 130 to 1,020 s each on 16 vCPUs (AMD EPYC, Intel Xeon).", "HSE06 single point, 4 runs (164 atoms): 425 to 596 s each on 16 vCPUs (AMD EPYC)."]}